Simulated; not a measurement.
{"subject": "Ge with As on 1.85% of the Ge sites (8.1×10²⁰ cm⁻³)", "series": ["Dopants on 1.85% of the Ge sites of Ge (8.1×10²⁰ cm⁻³)", "As in Ge"], "host": {"name": "Ge", "space_group": "Fd-3m", "conventional_vectors_ang": {"a": [5.676, 0.0, 0.0], "b": [0.0, 5.676, 0.0], "c": [0.0, 0.0, 5.676]}, "about": "Its lattice was relaxed beforehand in our DFT code, with r²SCAN. Its conduction edge is taken at L, whose valleys hold nearly all of its electrons, though at this lattice most of these methods put the valley at Γ a little lower.", "conduction_edge_at": "L", "valence_edge_at": "Γ"}, "cell": {"about": "One neutral dopant in a periodic cell with the undoped lattice, so the dopants form an ordered array, all of them substitutional, with no pairs, clusters or compensating defects. It doesn't show whether so much can be dissolved, or how much of it would be active in a real sample. In particular, one neutral dopant can't form a negative DX centre by taking another's electron.", "formula": "Ge53As", "nearest_dopants_apart_ang": 12.0, "vectors_ang": [[0.0, 8.515, 8.515], [8.515, 0.0, 8.515], [8.515, 8.515, 0.0]]}, "structure": {"method": "r²SCAN in VASP 6.6.1 (our patched build), on a k-mesh of 3×3×3, through Γ, with our own optimiser. PBEsol first relaxed 6 starts with no symmetry in a cell of 64 atoms: the dopant on its site, with its neighbours moved out or in, with a bond broken in either of two ways, and shaken. r²SCAN then relaxed the lowest few there, each with the symmetry that it nearly had, and the best once more with no symmetry and a bond stretched. The lowest, and up to three others that might be lower at this concentration, were then relaxed in this cell. A form with less symmetry is taken only if it's lower by about 0.03 eV. In r²SCAN, a dopant whose valence differs from the replaced atom's began with a moment, and unless one is given lost it, or was lower without it. A hybrid's own relaxation, which wasn't run, might trap a carrier that this leaves free.", "site": "Ge site, beside 4 Ge", "point_group": "-43m", "keeps_the_site's_symmetry": true, "dopant's_move_ang": 0.0, "bonds_ang": ["Ge 2.504", "Ge 2.504", "Ge 2.504", "Ge 2.504"], "the_replaced_atom's_bonds_ang": ["Ge 2.458", "Ge 2.458", "Ge 2.458", "Ge 2.458"], "atoms_near_the_dopant_ang": ["As 0.000 0.000 0.000", "Ge -1.446 1.446 1.446", "Ge 1.446 -1.446 1.446", "Ge -1.446 -1.446 -1.446", "Ge 1.446 1.446 -1.446", "Ge 2.844 2.844 0.017", "Ge -2.844 -2.844 0.017", "Ge 2.844 0.017 2.844", "Ge -0.017 -2.844 2.844", "Ge -2.844 0.017 -2.844", "Ge -0.017 2.844 -2.844", "Ge 0.017 2.844 2.844", "Ge -2.844 -0.017 2.844", "Ge -2.844 2.844 -0.017", "Ge 0.017 -2.844 -2.844", "Ge 2.844 -0.017 -2.844", "Ge 2.844 -2.844 -0.017"]}, "lattice_strain": {"method": "r²SCAN in VASP 6.6.1 (our patched build): the doped cell's stress, less the undoped cell's and corrected for the plane waves' cutoff and the forces left on its atoms, over the host's stiffness. This is the strain that would free the cell, to first order, averaged over the dopant's orientations. It includes the free carriers' own effect. The bands below are at the undoped lattice, and the gap's further change is the undoped host's under this strain, in r²SCAN.", "known_error": "Against measured lattices, for 17 dopants in Si, Ge, diamond, GaAs, GaSb and two oxides, the median error in the strain over the dopants' density was 0.25 Å³, or 9%, with every sign right, which passed our check. In those oxides, Nb's in SrTiO₃ was 1% too large, and Sn's in In₂O₃ 37% too small. It has no layered host. ", "mean_linear_strain_percent": 0.208, "linear_strain_over_the_dopants'_density_ang3": 2.57, "gap's_further_change_eV": -0.021}, "bands": {"method": "Each method is a self-consistent run in VASP 6.6.1 (our patched build) on the structure above, with a Gaussian smearing of 0.08 eV and no spin–orbit coupling. Our own script unfolds its orbitals by projecting them on the host's Bloch states. A doped cell's band edge is where most of the weight of the host's edge state has gone, so the dopant's own states may lie in the gap beyond it. Where the dopant splits degenerate states, an edge or valley is the mean of those that fold onto one k-point of the cell. Changes are from the same cell with no dopant, and an edge's own shift is against the mean potential at the cores of the host's atoms beyond the dopant's neighbours. A share on an atom is that of the weight within all the atoms' spheres. Carriers count as free where over half of their orbital (or 35%, if that gives a whole number of them) lies on the host's few states nearest the edge, or nearly all on its nearest dozen, and the edge itself holds some. Two filled orbitals that share one such state evenly count as one. The plane waves reach 330 eV, with the PAW files As_GW and Ge_GW. The undoped host's Fermi surface for that many carriers comes from fine k-meshes of its primitive cell, in the same method, at 0 K, and gives the rigid bands' values. The unfolded band's shift and slope at 4 pairs of k-points then give the values with the dopant, and those with the same carriers in a uniform background in its place. Those points lie away from the array's Bragg planes, on HSE06's surface for the nearest of 0.5, 1, 2 or 3 carriers in the cell. An ordered array also slows an orbital just by mixing in the host's states that it folds nearby, as a random alloy wouldn't. So the slope is divided by that which the same mixture of up to 14 of the nearest would have in the rigid bands. The Fermi level and the edges keep the array's repulsion between those states, except among nearly level ones, whose mean is taken. The optical mass is ne²/ε₀ωp², with ωp unscreened, so a measured plasma edge lies lower by about √ε∞. It has no enhancement by phonons. None of these functionals has the carriers' dynamical screening, which narrows a real doped crystal's gap, and only the hybrid has part of their exchange. The absorption edge is the lowest vertical transition that the carriers don't block, whether or not it's allowed, with no excitons or band tails. The band that holds no carriers is taken to shift as its edge does. The array folds host states near the conduction edge onto each other, and the dopant's self-consistent potential mixes them. The scattering potential is the root-mean-square matrix element between those that first become nearly level, about 0.25 eV from the edge and 0.64 Å⁻¹ apart, times the cell's volume. Where a second band is nearly level at the same wavevector, the mean includes the element with it too, which may be zero by symmetry. In the Born approximation the rate of scattering between them goes as its square. It isn't a mobility, and says nothing of scattering between other states. It's left out where the dopant mixes them strongly with further levels.", "known_error": "The masses missed our check against measured plasma energies: for 10 pairs of host and dopant, HSE06's median error was 32%, and the meta-GGAs' 19 to 34%. In HSE06, Mo in In₂O₃ got no mass, and counts as a miss. P in Ge was within 1%, Sn in In₂O₃ about 10% too light, C in GaAs 45% too heavy, and Nb in SrTiO₃ 65% too light. Two labs' masses for Al in ZnO themselves differ by a factor of 1.8. The rise of the absorption edge, or of the Fermi level over the valence edge, missed our check: for 10 donors in oxides and GaN, HSE06's was always above the measured one, by a median of 0.24 eV, or 82%, and the meta-GGAs' by 0.23 to 0.29 eV. It had the right order in 39 of the 41 pairs of one lab's samples that differ by over 0.05 eV. The gap's narrowing by carriers missed our check: for Si in β-Ga₂O₃ and Zn in GaAs, HSE06 gave only about 12% of that inferred from measurements, and the meta-GGAs about 5%. In our tests on F in ZnO and Al in Si, a cutoff of 620 eV with finer grids moved the meta-GGAs' change of gap, Fermi level and mass by at most 1%. For Al in 54 atoms of Si, a finer k-mesh moved HSE06's by 3%, 1% and under 1%. The array's shape matters. For 147 dopants in two shapes of cell, scaled to one concentration, r²SCAN's change of gap differed by a median of 0.012 eV (28% of it), and for one in ten by over 0.04 eV, or more than its own size. Between two shapes of cell, for 120 donors and acceptors in r²SCAN, the dopant's effect on the Fermi level differed by a median of 0.006 eV (2% of its depth), and for one in ten by over 0.04 eV (9%). Its effect on the mass differed by under 4% of the mass for nine in ten. ", "HSE06, a screened hybrid": {"k_mesh": "2×2×2, through Γ", "spin": "It was run without spin.", "outcome": "Each dopant gives 1 free electron to the host's conduction band, or 8.1×10²⁰ cm⁻³.", "undoped_gap_eV": 0.752, "gap_change_eV": -0.088, "conduction_edge": {"shift_eV": -0.159, "weight_kept_percent": 91, "on_the_dopant_percent": 5.1, "split_between": [{"shift_eV": -0.159, "weight_percent": 91}, {"shift_eV": 0.489, "weight_percent": 8}]}, "valence_edge": {"shift_eV": -0.071, "weight_kept_percent": 99, "on_the_dopant_percent": 1.4}, "next_valleys": [{"band": "conduction", "at": "Γ", "from_the_edge_when_undoped_eV": -0.035, "change_eV": null}, {"band": "conduction", "at": "0.81 of the way from Γ to X", "from_the_edge_when_undoped_eV": 0.318, "change_eV": 0.102}], "free_electrons": {"with_the_dopant": {"fermi_level_above_the_conduction_edge_eV": 0.471, "fermi_level_above_the_valence_edge_eV": 1.134, "absorption_edge's_rise_eV": 0.434, "optical_mass_in_electron_masses": 0.177, "unscreened_plasma_energy_eV": 2.51}, "undoped_in_a_uniform_background": {"gap_change_eV": -0.035, "fermi_level_above_the_conduction_edge_eV": 0.435, "absorption_edge's_rise_eV": 0.451, "optical_mass_in_electron_masses": 0.173, "unscreened_plasma_energy_eV": 2.54}, "undoped_with_rigid_bands": {"fermi_level_above_the_conduction_edge_eV": 0.428, "absorption_edge's_rise_eV": 0.479, "optical_mass_in_electron_masses": 0.175, "unscreened_plasma_energy_eV": 2.53, "states_at_the_fermi_level_per_eV_cm3": 5e+21}}, "band_at_the_fermi_surface": {"slope_over_the_undoped_band's": 0.99, "at_each_pair_of_k_points": [0.99, 0.99, 0.99, 0.99], "with_only_the_seven_nearest_put_down_to_the_array": 0.97, "with_the_array's_own_slowing": 0.93, "weight_kept_percent": 90, "on_the_dopant_percent": 6.8, "mostly_in_its_shell": "s", "on_the_replaced_atom_when_undoped_percent": 1.9}, "scattering_potential_for_electrons_eV_ang3": 72.0, "notes": ["The dopant's effect on the Fermi level's depth is uncertain, as another method's note shows.", "In this method the undoped conduction band has another state 0.03 eV further into the gap than the edge that is followed, and so a narrower gap than is given."]}, "r²SCAN, a meta-GGA": {"k_mesh": "6×6×6, through Γ", "spin": "It was run without spin.", "outcome": "Each dopant gives 1 free electron to the host's conduction band, or 8.1×10²⁰ cm⁻³.", "undoped_gap_eV": 0.448, "gap_change_eV": -0.055, "conduction_edge": {"shift_eV": -0.122, "weight_kept_percent": 92, "on_the_dopant_percent": 4.9}, "valence_edge": {"shift_eV": -0.067, "weight_kept_percent": 99, "on_the_dopant_percent": 1.5}, "next_valleys": [{"band": "conduction", "at": "Γ", "from_the_edge_when_undoped_eV": -0.062, "change_eV": null}, {"band": "conduction", "at": "0.81 of the way from Γ to X", "from_the_edge_when_undoped_eV": 0.346, "change_eV": 0.074}], "free_electrons": {"with_the_dopant": {"fermi_level_above_the_conduction_edge_eV": 0.462, "fermi_level_above_the_valence_edge_eV": 0.855, "absorption_edge's_rise_eV": 0.484, "optical_mass_in_electron_masses": 0.178, "unscreened_plasma_energy_eV": 2.5}, "undoped_in_a_uniform_background": {"gap_change_eV": -0.008, "fermi_level_above_the_conduction_edge_eV": 0.432, "absorption_edge's_rise_eV": 0.501, "optical_mass_in_electron_masses": 0.174, "unscreened_plasma_energy_eV": 2.53}, "undoped_with_rigid_bands": {"fermi_level_above_the_conduction_edge_eV": 0.436, "absorption_edge's_rise_eV": 0.513, "optical_mass_in_electron_masses": 0.175, "unscreened_plasma_energy_eV": 2.53, "states_at_the_fermi_level_per_eV_cm3": 5e+21}, "rigid_bands'_change_with_spin_orbit_coupling": {"fermi_level's_depth_eV": 0.0, "optical_mass_percent": 0}}, "band_at_the_fermi_surface": {"slope_over_the_undoped_band's": 0.98, "at_each_pair_of_k_points": [0.98, 0.98, 0.98, 0.98], "with_only_the_seven_nearest_put_down_to_the_array": 0.97, "with_the_array's_own_slowing": 0.93, "weight_kept_percent": 90, "on_the_dopant_percent": 6.5, "mostly_in_its_shell": "s", "on_the_replaced_atom_when_undoped_percent": 1.9}, "scattering_potential_for_electrons_eV_ang3": 64.0, "notes": ["The dopant's effect on the Fermi level's depth is uncertain. Against the uniform background it's +0.03 eV by the sampled k-points, but -0.03 eV by the two cells' own k-meshes, of a depth of 0.46 eV.", "In this method the undoped conduction band has another state 0.06 eV further into the gap than the edge that is followed, and so a narrower gap than is given."]}, "TASK, a meta-GGA made for band gaps": {"k_mesh": "6×6×6, through Γ", "spin": "It was run without spin.", "outcome": "Each dopant gives 1 free electron to the host's conduction band, or 8.1×10²⁰ cm⁻³.", "undoped_gap_eV": 0.785, "gap_change_eV": -0.067, "conduction_edge": {"shift_eV": -0.139, "weight_kept_percent": 91, "on_the_dopant_percent": 5.3, "split_between": [{"shift_eV": -0.139, "weight_percent": 91}, {"shift_eV": 0.46, "weight_percent": 8}]}, "valence_edge": {"shift_eV": -0.071, "weight_kept_percent": 99, "on_the_dopant_percent": 1.5}, "next_valleys": [{"band": "conduction", "at": "Γ", "from_the_edge_when_undoped_eV": -0.077, "change_eV": null}, {"band": "conduction", "at": "0.81 of the way from Γ to X", "from_the_edge_when_undoped_eV": 0.439, "change_eV": 0.065}], "free_electrons": {"with_the_dopant": {"fermi_level_above_the_conduction_edge_eV": 0.479, "fermi_level_above_the_valence_edge_eV": 1.197, "absorption_edge's_rise_eV": 0.513, "optical_mass_in_electron_masses": 0.173, "unscreened_plasma_energy_eV": 2.54}, "undoped_in_a_uniform_background": {"gap_change_eV": -0.014, "fermi_level_above_the_conduction_edge_eV": 0.451, "absorption_edge's_rise_eV": 0.539, "optical_mass_in_electron_masses": 0.169, "unscreened_plasma_energy_eV": 2.57}, "undoped_with_rigid_bands": {"fermi_level_above_the_conduction_edge_eV": 0.458, "absorption_edge's_rise_eV": 0.559, "optical_mass_in_electron_masses": 0.17, "unscreened_plasma_energy_eV": 2.56, "states_at_the_fermi_level_per_eV_cm3": 3.9e+21}}, "band_at_the_fermi_surface": {"slope_over_the_undoped_band's": 0.98, "at_each_pair_of_k_points": [0.99, 1.0, 0.97, 0.97], "with_only_the_seven_nearest_put_down_to_the_array": 0.97, "with_the_array's_own_slowing": 0.9, "weight_kept_percent": 73, "on_the_dopant_percent": 7.3, "mostly_in_its_shell": "s", "on_the_replaced_atom_when_undoped_percent": 1.9}, "scattering_potential_for_electrons_eV_ang3": 69.0, "notes": ["The dopant's effect on the Fermi level's depth is uncertain. Against the uniform background it's +0.03 eV by the sampled k-points, but -0.05 eV by the two cells' own k-meshes, of a depth of 0.48 eV.", "In this method the undoped conduction band has another state 0.08 eV further into the gap than the edge that is followed, and so a narrower gap than is given."]}, "LAK, a meta-GGA made for gaps and bonding": {"k_mesh": "6×6×6, through Γ", "spin": "It was run without spin.", "outcome": "Each dopant gives 1 free electron to the host's conduction band, or 8.1×10²⁰ cm⁻³.", "undoped_gap_eV": 0.754, "gap_change_eV": -0.067, "conduction_edge": {"shift_eV": -0.132, "weight_kept_percent": 90, "on_the_dopant_percent": 5.5, "split_between": [{"shift_eV": -0.132, "weight_percent": 90}, {"shift_eV": 0.448, "weight_percent": 9}]}, "valence_edge": {"shift_eV": -0.065, "weight_kept_percent": 99, "on_the_dopant_percent": 1.4}, "next_valleys": [{"band": "conduction", "at": "Γ", "from_the_edge_when_undoped_eV": 0.032, "change_eV": null}, {"band": "conduction", "at": "0.81 of the way from Γ to X", "from_the_edge_when_undoped_eV": 0.3, "change_eV": 0.084}], "free_electrons": {"with_the_dopant": {"fermi_level_above_the_conduction_edge_eV": 0.429, "fermi_level_above_the_valence_edge_eV": 1.116, "absorption_edge's_rise_eV": 0.343, "optical_mass_in_electron_masses": 0.191, "unscreened_plasma_energy_eV": 2.42}, "undoped_in_a_uniform_background": {"gap_change_eV": -0.008, "fermi_level_above_the_conduction_edge_eV": 0.397, "absorption_edge's_rise_eV": 0.37, "optical_mass_in_electron_masses": 0.187, "unscreened_plasma_energy_eV": 2.45}, "undoped_with_rigid_bands": {"fermi_level_above_the_conduction_edge_eV": 0.399, "absorption_edge's_rise_eV": 0.38, "optical_mass_in_electron_masses": 0.187, "unscreened_plasma_energy_eV": 2.44, "states_at_the_fermi_level_per_eV_cm3": 5.4e+21}}, "band_at_the_fermi_surface": {"slope_over_the_undoped_band's": 0.98, "at_each_pair_of_k_points": [0.98, 0.98, 0.98, 0.98], "with_only_the_seven_nearest_put_down_to_the_array": 0.96, "with_the_array's_own_slowing": 0.92, "weight_kept_percent": 88, "on_the_dopant_percent": 7.4, "mostly_in_its_shell": "s", "on_the_replaced_atom_when_undoped_percent": 1.9}, "notes": ["The dopant's effect on the Fermi level's depth is uncertain. Against the uniform background it's +0.03 eV by the sampled k-points, but -0.03 eV by the two cells' own k-meshes, of a depth of 0.43 eV."]}, "agreement": "The methods agree on the number of free carriers. At the undoped lattice the gap narrows in HSE06, r²SCAN, TASK and LAK. Against the rigid bands', the optical mass changes by no more than 8% in HSE06, r²SCAN, TASK and LAK."}, "run_times": ["PBEsol relaxation of a doped cell in VASP, 6 runs (64 atoms): 172 to 368 s each on 8 vCPUs (AMD EPYC, Intel Xeon).", "r²SCAN relaxation of a doped cell in VASP (64 atoms): 335 s on 16 vCPUs (AMD EPYC).", "r²SCAN relaxation of a doped cell in VASP (64 atoms): 872 s on 32 vCPUs (AMD EPYC).", "r²SCAN relaxation of a doped cell in VASP (54 atoms): 559 s on 8 vCPUs (AMD EPYC).", "r²SCAN bands of the doped cell in VASP (54 atoms): 751 s on 16 vCPUs (AMD EPYC).", "r²SCAN stress of the doped cell in VASP (54 atoms): 854 s on 16 vCPUs (AMD EPYC).", "r²SCAN stress of the undoped cell in VASP (54 atoms): 548 s on 16 vCPUs (Intel Xeon).", "r²SCAN bands of the undoped cell in VASP (54 atoms): 566 s on 16 vCPUs (AMD EPYC).", "r²SCAN bands of the undoped cell with carriers in a uniform background in VASP (54 atoms): 656 s on 16 vCPUs (AMD EPYC).", "TASK bands of the doped cell in VASP (54 atoms): 796 s on 16 vCPUs (Intel Xeon).", "TASK bands of the undoped cell in VASP (54 atoms): 550 s on 16 vCPUs (AMD EPYC).", "TASK bands of the undoped cell with carriers in a uniform background in VASP (54 atoms): 421 s on 16 vCPUs (Intel Xeon).", "LAK bands of the doped cell in VASP (54 atoms): 634 s on 16 vCPUs (AMD EPYC).", "LAK bands of the undoped cell in VASP (54 atoms): 902 s on 16 vCPUs (AMD EPYC).", "LAK bands of the undoped cell with carriers in a uniform background in VASP (54 atoms): 1,071 s on 16 vCPUs (AMD EPYC).", "HSE06 bands of the doped cell in VASP (54 atoms): 1,430 s on 32 vCPUs (AMD EPYC).", "HSE06 bands of the undoped cell in VASP (54 atoms): 1,651 s on 32 vCPUs (AMD EPYC).", "HSE06 bands of the undoped cell with carriers in a uniform background in VASP (54 atoms): 1,525 s on 32 vCPUs (AMD EPYC)."]}